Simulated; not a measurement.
{"formula": "SnSe2", "space_group": "P-3m1", "property": "point defect", "of": {"defect": "F on Se's site"}, "method": {"name": "r²SCAN+rVV10 supercell at one k-point, searched from several starting structures in PBEsol, corrected for its size, and set against HSE06's band edges", "program": "VASP 6.6.1, with our DFT code for the band edges and the permittivity, and pydefect 0.10.1 for the correction", "known_error": "Twenty donors' levels were 0.15 eV from measured ones on average, but the seven deeper than 0.1 eV were 0.4 off and the worst 1.4; formation energies were 0.5 eV off for Schottky and Frenkel pairs, nearly all in halides, and a like calculation of neutral oxygen vacancies was 0.8 eV off."}, "notes": ["Charges from +1 to −1 were calculated, in a supercell of 54 atoms whose images lie 11.5 Å apart. There, at one mean-value k-point, away from Γ, VASP relaxed eight defect structures with PBEsol, and then, with r²SCAN+rVV10, the best at each charge that the defect held. A relaxation stops, often at its first step in the second functional, once it is predicted to gain under 4 meV more in the first or 8 meV in the second, and that gain is counted. One that runs out of steps may have up to 50 meV left. The size correction (after Kumagai and Oba) uses a static permittivity of 8 to 21 by axis.", "A DX centre isn't ruled out, since the search has missed that deep state of charge −1 in other such donors. Only the nearest neighbours are listed, so longer bonds may be left out."], "caution": "The crystal's structure or ground state is in some doubt; see the notes after the results.", "values": {"host_band_gap_eV": 1.3, "stable_charges": [1, 0], "transition_levels": [{"charges": "+1/0", "above_valence_band_eV": 1.28, "below_conduction_band_eV": 0.02, "kind": "shallow donor"}], "formation_energy_with_fermi_level_at_valence_band_top_eV": {"+1": -0.37, "0": 0.91}, "formation_energy_with_fermi_level_in_mid_gap_eV": 0.28, "growth_for_these_energies": {"favours_the_defect": "most", "chemical_potentials_from_elements_at_0_K_eV": {"F": -3.38, "Se": -0.37}, "in_equilibrium_with": ["solid Sn₃F₈ from the Materials Project", "solid SnSe from the Materials Project"]}}, "structure": {"cell": {"a": 3.825, "c": 6.232}, "sites": [["Sn", "1a", 0, 0, 0], ["Se", "2d", "1/3", "2/3", 0.2529]], "relaxed_in": "r²SCAN+rVV10", "starting_structure": "a measured one from the Crystallography Open Database"}, "ground_state": {"method": "r²SCAN+rVV10", "program": "our DFT code", "energy_above_hull_meV_per_atom": 0, "magnetic_order": "none"}, "notes_on_the_results": {"notes": ["Aligned by the mean electrostatic potential, HSE06's valence-band top lies 0.24 eV below r²SCAN+rVV10's, and its conduction-band bottom 0.16 eV above r²SCAN+rVV10's, whose gap is 0.90 eV with the supercell's settings. These values leave out spin–orbit coupling, which narrows the ground state's gap by 0.03 eV. Unless it is said below, a deep level stays put while those edges move, so its depth changes by that edge's shift.", "The level (+1/0) is shallow: no deeper state of its electron was found by a search that began in PBEsol, and a hydrogen-like model with a calculated band mass of 0.34 free-electron masses binds it by roughly 0.02 eV.", "At a charge of +1, it has 3 Sn at 2.36 to 2.54 Å, where Se had 3 Sn at 2.71 Å, and lies 0.8 Å off the site.", "F₂ is taken as no richer than at 1000 K and 1 bar, and all else is at 0 K. With the Fermi level less than 0.37 eV above the valence-band top its energy is below zero, so it would form until it had pushed the Fermi level back.", "The remaining notes are on the crystal's structure and ground state.", "At its size, the gap in r²SCAN+rVV10 is typically 20 to 40% too narrow, by our tests, and can be under half the real one."]}, "run_times": {"this_property": ["Our DFT code, r²SCAN single point, 2 runs (3 atoms): 4 s (144 k-points) and 5 s (576 k-points) on 4 vCPUs (AMD EPYC).", "Our DFT code, r²SCAN single point with band energies, 4 runs (3 atoms): from 4 s (320 k-points, bands at 36 k-points) to 6 s (320 k-points, bands at 192 k-points) on 4 vCPUs (AMD EPYC), summing to 19 s.", "Our DFT code, HSE06 single point with band energies (3 atoms, 240 k-points, bands at 5 k-points): 42 s on 16 vCPUs (AMD EPYC).", "Our DFT code, r²SCAN DFPT Γ-point phonons, permittivity and Born charges with their ground state (3 atoms, 320 k-points, 320-point k-mesh for the density and further k-points of its own for the field's response): 48 s on 4 vCPUs (AMD EPYC).", "pydefect, finite-size charge corrections, 7 runs: 2 to 3 s each on 4 vCPUs (AMD EPYC), summing to 20 s.", "Its runs, timed or not, include those on the perfect crystal, and any on an element, but not those behind its hull of competing phases."]}}